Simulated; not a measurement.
{"material": "amorphous Ge₈₁W₁₄Ga₅ oxide", "family": "optical oxide films and glasses", "design": {"base": "Ge", "second": "W", "second_percent": 14, "third": "Ga", "third_percent": 5, "fourth": null, "fourth_percent": 0}, "nominal_atomic_percent": {"Ga": 1.61, "Ge": 26.0, "O": 67.9, "W": 4.49}, "method": "The learned potential PET-MAD-S 1.6 cooled 6 melts of about 100 atoms (starting temperature 3300 to 3800 K) at 72 to 85 K/ps, with its pressure corrected to DFT's, to 45% of their starting temperature, and then to 300 K in a few ps. r²SCAN+rVV10 then relaxed each glass's atoms and volume at 0 K. Springs kept the hot anions from pairing. So fast a quench leaves more disorder than a real glass has, and the composition may really crystallise or unmix. VASP then calculated the cells in r²SCAN+rVV10 at one k-point, without spin. A cell counts as relaxed if no force is over 0.15 eV/Å. A learned potential proposes how the ions follow a strain or a field, and directions in which it slides are pinned. That can leave one cell's modulus a fifth too high. The moduli are Voigt's averages, an upper bound. Neighbours are counted within 1.32 times the cation's usual distance to its three nearest anions, and their means are over the cations. The mean bond length averages each kind of bond's median. The formation energy is from the elements' crystals and molecules, whose runs had their own cutoff and k-meshes, with no correction. The electrons' responses are plain r²SCAN's. The spectrum is of independent electrons on a finer mesh, with the empty bands raised by HSE06's shift. Tauc's line is fitted where α is 30,000 to 200,000 per cm, and no gap is given where it ends well below the cells' lowest transitions. The index is at 633 nm, from ε∞ in a finite field, with that spectrum's dispersion.", "check_against_measurements": {"summary": "Against measurements on dense films and bulk glasses of oxides and oxynitrides, this method's mean error, and its root-mean-square error in a change, were: density 1% low and 5% (45 cases); Young's modulus 18% low and 21% (29 cases); index 1% high and 3% (34 cases); dielectric constant κ 3% low and 37% (76 cases); Tauc gap 13% low and 23% (31 cases, and 1 with no value). Over amorphous materials of all sorts, they were 1% high and 2% for 50 bond lengths, and 1% high and 13% for 53 coordination numbers. No formation energy or thermal conductivity was compared.", "properties": {"density": {"bar": "met", "least_change_taken_as_resolved": "12%"}, "Young's modulus": {"bar": "missed, with an error in a change of 21% (23% among films), against a bar of 11% and 64% for predicting no change", "least_change_taken_as_resolved": "26%"}, "refractive index": {"bar": "missed, with an error in a change of 4.1% among films, against a bar of 3.5% and 19% for predicting no change", "least_change_taken_as_resolved": "7%"}, "dielectric constant κ": {"bar": "missed, with an error in a change of 37% (45% among films), against a bar of 15% and 90% for predicting no change", "least_change_taken_as_resolved": "57%"}, "Tauc gap": {"bar": "missed, with an error in a change of 23%, against a bar of 9% and 39% for predicting no change", "least_change_taken_as_resolved": "26%"}, "mean bond length": {"bar": "missed, with an error in a change of 2.7% among films, against a bar of 2% and 22% for predicting no change", "least_change_taken_as_resolved": "4%"}, "mean coordination number": {"bar": "missed, with an error in a change of 13% (15% among films), against a bar of 10% and 69% for predicting no change", "least_change_taken_as_resolved": "17%"}}}, "density_g_per_cm3": {"mean": 4.156, "standard_error": 0.074, "cells": 6}, "youngs_modulus_gpa": {"mean": 44.211, "standard_error": 1.579, "cells": 6}, "refractive_index": {"mean": 1.698, "standard_error": 0.012, "cells": 4}, "static_dielectric_constant": {"mean": 6.643, "standard_error": 0.156, "cells": 4}, "tauc_gap_ev": {"mean": 4.622, "standard_error": 0.073, "cells": 4}, "mean_coordination": {"mean": 4.269, "standard_error": 0.043, "cells": 6}, "mean_bond_length_angstrom": {"mean": 1.779, "standard_error": 0.003, "cells": 6}, "formation_energy_ev_per_atom": {"mean": -1.796, "standard_error": 0.006, "cells": 6}, "reuss_lower_bound_on_youngs_modulus_gpa": 39.54, "neighbours": {"Ga": {"O": {"number": 4.2, "median_distance_angstrom": 1.837}}, "Ge": {"O": {"number": 4.128, "median_distance_angstrom": 1.755}}, "O": {"Ga": {"number": 0.103, "median_distance_angstrom": 1.837}, "Ge": {"number": 1.578, "median_distance_angstrom": 1.755}, "W": {"number": 0.338, "median_distance_angstrom": 1.872}}, "W": {"O": {"number": 5.111, "median_distance_angstrom": 1.872}}}, "spectrum": {"note": "Near and below the gap it includes the defect states that so fast a quench leaves.", "photon_energy_ev": [3.6, 4.1, 4.6, 5.1, 5.6, 6.1, 6.6, 7.1, 7.6], "epsilon_2": [0.0, 0.001, 0.048, 0.264, 0.913, 1.69, 1.916, 2.047, 2.016]}, "notes_on_the_results": {"remarks": ["HSE06's highest filled and lowest empty levels at Γ, which may be a defect's, lie 4.15, 4.44, 4.50, 4.06 eV apart in the cells. It puts the six levels on each side of the gap 1.15 eV further apart, on average, than r²SCAN does.", "Tauc's line is fitted to the cells' mean r²SCAN spectrum of independent electrons, raised by that much, where α is 30,000 to 200,000 cm⁻¹. α first reaches 10,000 cm⁻¹ at 4.80 eV and 100,000 cm⁻¹ at 5.50 eV.", "The cells' own indices are 1.666, 1.722, 1.704, 1.701, and those cells' mean density is 4.154 g/cm³."]}, "run_times": ["melt and quench on the learned potential PET-MAD-S 1.6 (with VASP's single points, to correct its pressure), 6 runs (98 to 103 atoms): 8,976 to 10,728 s each on 4 vCPUs (AMD EPYC).", "r²SCAN+rVV10 relaxation in VASP, 6 runs (98 to 103 atoms): 1,058 to 2,258 s each on 16 vCPUs (AMD EPYC, Intel Xeon).", "r²SCAN response to a field in VASP, 4 runs (98 to 103 atoms): 2,981 to 4,412 s each on 16 vCPUs (AMD EPYC, Intel Xeon).", "r²SCAN response to a field in VASP (again, by damped steps, as the Born charges had missed their sum rule), 2 runs (98 to 99 atoms): 4,474 to 4,830 s each on 16 vCPUs (AMD EPYC, Intel Xeon).", "r²SCAN+rVV10 force constants in VASP, 4 runs (98 to 103 atoms): 1,392 to 2,052 s each on 16 vCPUs (AMD EPYC, Intel Xeon).", "r²SCAN+rVV10 elastic constants in VASP, 6 runs (98 to 103 atoms): 2,169 to 3,056 s each on 16 vCPUs (AMD EPYC, Intel Xeon).", "HSE06 levels in VASP, 4 runs (98 to 103 atoms): 233 to 427 s each on 16 vCPUs (AMD EPYC).", "r²SCAN optical spectrum in VASP, 4 runs (98 to 103 atoms): 1,285 to 2,038 s each on 16 vCPUs (AMD EPYC)."]}